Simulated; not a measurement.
{"formula": "MgFe2O4", "space_group": "Cmcm", "property": "effective masses", "method": {"name": "r²SCAN+U without spin–orbit coupling or phonons, as the bare bands' conductivity masses, averaged over each edge's carriers at 300 K", "program": "The DFT code and BoltzTraP2 26.3.1"}, "notes": ["A carrier's mass is the harmonic mean over directions.", "The distance to the next band is the least at one k-point, among the states within 0.1 eV of the edge.", "The moments are held in their order, which a real crystal may have lost at 300 K. Another order, even of nearly the same energy, can halve or double a heavy mass.", "These masses can depend strongly on the U, and with the same U two codes differed by a quarter in one of our tests. Real carriers in such a crystal may hop as small polarons, which are left out.", "The remaining notes are on the crystal's structure and ground state.", "In our tests on oxides, the gap in r²SCAN with a U missed measured ones by 0.5 eV on average, and was about as often too wide as too narrow.", "r²SCAN+U can choose the wrong magnetic order, or give one to a crystal that really has none."], "caution": "Some of these results are doubtful; see the notes after them.", "structure": {"cell": {"a": 2.89, "b": 9.626, "c": 9.823}, "sites": [["Mg", "4c", 0, 0.1142, 0.25], ["Fe", "8f", 0, 0.368, 0.0754], ["O", "4a", 0, 0, 0], ["O", "4c", 0, 0.4627, 0.25], ["O", "8f", 0, 0.2735, 0.6158]], "relaxed_in": "r²SCAN+U (U = 2.5 eV on Fe)", "starting_structure": "a calculated one from the Open Quantum Materials Database"}, "values": {"electron_mass_mₑ": 2.8, "electron_masses_by_direction_mₑ": {"along a": 1.0, "along c": 33, "along b": 38}, "electron_density_of_states_mass_mₑ": 5.9, "effective_density_of_conduction_states_at_300_K_per_cm3": 3.6e+20, "distance_to_the_next_conduction_band_of_its_spin_eV": 0.0, "hole_mass_mₑ": 3.1, "hole_masses_by_direction_mₑ": {"along c": 2.4, "along b": 2.9, "along a": 4.8}, "hole_density_of_states_mass_mₑ": 4.1, "effective_density_of_valence_states_at_300_K_per_cm3": 2.1e+20, "distance_to_the_next_valence_band_of_its_spin_eV": 0.01}, "ground_state": {"method": "r²SCAN+U", "program": "dft", "energy_above_hull_meV_per_atom": 100, "magnetic_order": "antiferromagnetic"}, "notes_on_the_results": {"notes": ["The magnetic cell is twice as large as the crystal's primitive cell. That folds the bands, so the next band can be the same one, brought from another wavevector.", "The remaining notes are on the crystal's structure and ground state.", "The crystal lies 100 meV per atom above another structure of this formula, one from the Materials Project in space group P4_122."], "on_the_method": {"known_error": "We have no test on magnets or on bands as narrow as its holes', whose masses depend strongly on the functional and the U, and whose real carriers often hop as small polarons."}}, "run_times": {"this_property": ["r²SCAN+U single point with band energies, 7 runs (28 atoms, 160 k-points, spin-polarised): from 16 s (bands at 1 k-point) to 86 s (bands at 320 k-points) on 16 vCPUs (AMD EPYC), summing to 5.6 min.", "BoltzTraP2, band interpolation and Boltzmann transport (28 atoms, 16 bands, 590 irreducible k-points): 19 s on 4 vCPUs (Intel Xeon).", "Together these used 91 vCPU-minutes."]}}